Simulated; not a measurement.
{"formula": "ZrI3", "space_group": "P6_3/mcm", "property": "electron–phonon coupling and superconductivity", "method": {"name": "An attempt at harmonic phonons and their coupling to the electrons by linear response in r²SCAN, without spin–orbit coupling", "program": "dft", "known_error": "In our tests, several metals that have been made had an imaginary phonon in PBEsol, and of the 48 that didn't, three had one in r²SCAN."}, "notes": ["The second relaxation and the linear response have no dispersion forces."], "structure": {"cell": {"a": 7.32, "c": 6.521}, "sites": [["Zr", "2b", 0, 0, 0], ["I", "6g", 0.3295, 0, 0.25]], "relaxed_in": "r²SCAN+rVV10", "starting_structure": "a calculated one from the Materials Project"}, "values": {"electron_phonon_coupling_lambda": null, "superconducting_temperature_K": null}, "ground_state": {"method": "r²SCAN+rVV10", "program": "dft", "energy_above_hull_meV_per_atom": 0, "magnetic_order": "none"}, "notes_on_the_results": {"notes": ["No value is given. In r²SCAN it has an imaginary harmonic phonon, of 19.1i meV at q = (0.5, 0, 0) in the reciprocal axes of the cell that is given. The crystal may distort, or be held by its atoms' own motion, or the functional may be wrong. In that phonon, Zr has 96% of the atoms' mean square displacement. That displacement is 96% along c. Of the mean square motion between Zr and its nearest neighbours (I), 21% is along the bonds and the rest across them. For the linear response, the crystal was first relaxed again in r²SCAN, where its volume is 8.7% larger and its cell's proportions change by 3%."]}, "run_times": {"this_property": ["r²SCAN single point (8 atoms, 4×4×4 k-mesh): 6 s on 4 vCPUs (AMD EPYC).", "r²SCAN relaxation (8 atoms, 150 k-points, 6 steps): 21 s on 4 vCPUs (AMD EPYC).", "r²SCAN relaxation (8 atoms, 392 k-points, 2 steps): 7 s on 16 vCPUs (AMD EPYC).", "r²SCAN DFPT electron–phonon coupling with its ground state, Boltzmann resistivity and Eliashberg equations, stopped early after an imaginary phonon (8 atoms, 6×6×6 k-mesh, 2×2×2 q-mesh): 2.4 min on 60 vCPUs (Intel Xeon).", "Together these used 2.4 vCPU-hours."]}}